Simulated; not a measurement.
{"formula": "LaCrTeO6", "space_group": "P-31c", "property": "Bader charges", "method": {"name": "r²SCAN+U (U = 1 eV on Cr), with Bader's analysis of the density", "program": "our DFT code", "known_error": "In our tests on over 100 crystals, our DFT code's and VASP's mean charges of an element differed by 0.01 e in the median, and by about 0.3 e at most, in perchlorates, where our DFT code's match a calculation with all the electrons."}, "notes": ["A Bader charge is not an oxidation state: in a salt it's usually smaller, and in an alloy it also counts how the atoms share the space.", "Our own script averages the atoms' charges, and gives any maximum of the density on a bond between two like atoms of a non-metal or metalloid to those atoms.", "The values leave out spin–orbit coupling.", "The remaining notes are on the crystal's structure and ground state.", "In our tests on oxides, the gap in r²SCAN with a U missed measured ones by 0.5 eV on average, and was about as often too wide as too narrow.", "r²SCAN+U can choose the wrong magnetic order, or give one to a crystal that really has none."], "structure": {"cell": {"a": 5.173, "c": 10.421}, "sites": [["La", "2b", 0, 0, 0], ["Cr", "2c", "1/3", "2/3", 0.25], ["Te", "2d", "2/3", "1/3", 0.25], ["O", "12i", 0.0089, 0.3757, 0.6462]], "relaxed_in": "r²SCAN+U (U = 1 eV on Cr)", "starting_structure": "a calculated one from the Materials Project"}, "values": {"mean_charges_e": {"La": 2.32, "Cr": 1.89, "Te": 3.42, "O": -1.27}, "mean_basin_volumes_Å3": {"La": 19.2, "Cr": 7.7, "Te": 8.5, "O": 14.2}}, "ground_state": {"method": "r²SCAN+U", "program": "our DFT code", "energy_above_hull_meV_per_atom": 0, "magnetic_order": "antiferromagnetic"}, "run_times": {"this_property": ["Our DFT code, r²SCAN+U single point with Bader charges (36 atoms, 128 k-points, spin-polarised): 72 s on 16 vCPUs (AMD EPYC)."]}}